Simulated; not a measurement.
{"material": "amorphous LaYO₃ on 4H-SiC", "family": "amorphous insulators on GaN and silicon carbide", "design": {"channel": "4H-SiC", "host": "Y", "guest": "La", "share": 0.5, "nitrogen": 0}, "what": "one periodic stack of amorphous LaYO₃ and 4H-SiC(0001), with two interfaces", "formula": "La18Y18C120H24O66Si120", "method": "Quenched from the melt with the learned potential PET-MAD, and partly relaxed in r²SCAN with the channel's inner planes held. The barriers use this stack's line-up, HSE06 edges for the channel, and dielectric-dependent PBE0 edges for the vibrating glass. The channel is two mirrored halves, whose backs are capped with hydrogen and face each other across a gap.", "check_against_measurements": {"summary": "Barriers for holes were compared with 18 photoemission values from three groups, mostly of simple oxides on GaN. A change of insulator within one group's values was 0.63 eV off, against 1.03 eV for predicting no change, but among the metal oxides alone it was hardly better than predicting no change. Barriers for electrons failed the same check (1.6 eV off, no better than no change), and oxynitrides, the interface's own dipole and the other properties are unchecked.", "properties": {"barrier for holes": {"bar": "missed, with an error in a change of 0.63 eV, where 0.5 was allowed and predicting no change gives 1.03", "least_change_taken_as_resolved": "0.65 eV"}}, "failed": {"barrier for electrons": "an error in a change of 1.63 eV, against a bar of 0.50 and 1.60 for predicting no change"}}, "known_limit": "Against 12 measured cases on GaN and SiC, ten of this method's conduction edges were within about 0.8 eV, as often high as low. MgO's was about 3 eV too low, and that of an oxide of Al and Ti 1.5 eV too high. So a change in the barrier for electrons between insulators was no better than predicting none.", "caveats": ["By our own rule, a cell is partly crystallised if its cations' strongest Bragg peak is over half a perfect crystal's. Glassy ones have 0.15 to 0.4 of it, and some lie between.", "The hybrid's gaps of these glasses can miss those of real films by about 2 eV either way. Silica's is 9.9 eV against a measured 8.9 (Afanas'ev and Stesmans, 2000), and MgO's barriers on GaN are 2.3 eV for holes and 0.1 for electrons, against a measured 1.2 and 2.8 (Supardan and colleagues, 2019)."], "caution": "Some of these results are doubtful; see the notes after them.", "quench_ps": 13.8, "partly_crystallised": false, "strongest_bragg_peak_of_the_cations": 0.38, "barriers_ev": {"electrons": 0.442, "holes": 1.807}, "r2scan_gap_at_one_k_point_ev": 1.806, "largest_force_left_ev_angstrom": 0.085, "structure_from_learned_potential": {"lattice_angstrom": [[9.228, 5.328, 0.0], [-9.228, 5.328, 0.0], [0.0, 0.0, 45.974]], "sites_fractional": [["Si", 0.0016, 0.5034, 0.5985], ["Si", 0.1668, 0.8413, 0.5957], ["Si", 0.9977, 0.9984, 0.5964], ["Si", 0.1676, 0.3359, 0.5991], ["Si", 0.333, 0.6735, 0.5976], ["Si", 0.3425, 0.174, 0.5963], ["Si", 0.5021, 0.5072, 0.5961], ["Si", 0.6673, 0.8387, 0.5966], ["Si", 0.4976, 0.0027, 0.5959], ["Si", 0.6691, 0.3356, 0.5927], ["Si", 0.8307, 0.6672, 0.598], ["Si", 0.8345, 0.1686, 0.5968], ["C", 0.1658, 0.6706, 0.5833], ["C", 0.3344, 0.0052, 0.5816], ["C", 0.169, 0.1691, 0.5842], ["C", 0.3322, 0.5031, 0.5837], ["C", 0.4999, 0.8364, 0.5825], ["C", 0.5037, 0.3407, 0.5816], ["C", 0.6681, 0.6713, 0.5826], ["C", 0.8343, 0.0032, 0.5822], ["C", 0.6675, 0.1677, 0.582], ["C", 0.8368, 0.5043, 0.583], ["C", 0.9964, 0.8324, 0.5823], ["C", 0.0021, 0.3368, 0.5838], ["Si", 0.1663, 0.667, 0.542], ["Si", 0.3332, 0.0007, 0.5412], ["Si", 0.1669, 0.1673, 0.5423], ["Si", 0.3326, 0.5004, 0.5421], ["Si", 0.4997, 0.8334, 0.5416], ["Si", 0.5006, 0.3345, 0.5409], ["Si", 0.6672, 0.6677, 0.5417], ["Si", 0.8335, 0.0005, 0.5415], ["Si", 0.6669, 0.1667, 0.5411], ["Si", 0.8342, 0.5009, 0.5416], ["Si", 0.9988, 0.8327, 0.5416], ["Si", 0.0009, 0.3342, 0.5422], ["C", 0.1667, 0.5, 0.5277], ["C", 0.3333, 0.8333, 0.5277], ["C", 0.1667, 1.0, 0.5277], ["C", 0.3333, 0.3333, 0.5277], ["C", 0.5, 0.6667, 0.5277], ["C", 0.5, 0.1667, 0.5277], ["C", 0.6667, 0.5, 0.5277], ["C", 0.8333, 0.8333, 0.5277], ["C", 0.6667, 1.0, 0.5277], ["C", 0.8333, 0.3333, 0.5277], ["C", 0.0, 0.6667, 0.5277], ["C", 0.0, 0.1667, 0.5277], ["Si", 0.1667, 0.5, 0.4865], ["Si", 0.3333, 0.8333, 0.4865], ["Si", 0.1667, 1.0, 0.4865], ["Si", 0.3333, 0.3333, 0.4865], ["Si", 0.5, 0.6667, 0.4865], ["Si", 0.5, 0.1667, 0.4865], ["Si", 0.6667, 0.5, 0.4865], ["Si", 0.8333, 0.8333, 0.4865], ["Si", 0.6667, 1.0, 0.4865], ["Si", 0.8333, 0.3333, 0.4865], ["Si", 0.0, 0.6667, 0.4865], ["Si", 0.0, 0.1667, 0.4865], ["C", 0.1667, 0.6667, 0.4728], ["C", 0.3333, 0.0, 0.4728], ["C", 0.1667, 0.1667, 0.4728], ["C", 0.3333, 0.5, 0.4728], ["C", 0.5, 0.8333, 0.4728], ["C", 0.5, 0.3333, 0.4728], ["C", 0.6667, 0.6667, 0.4728], ["C", 0.8333, 0.0, 0.4728], ["C", 0.6667, 0.1667, 0.4728], ["C", 0.8333, 0.5, 0.4728], ["C", 0.0, 0.8333, 0.4728], ["C", 0.0, 0.3333, 0.4728], ["Si", 0.1667, 0.6667, 0.4318], ["Si", 0.3333, 0.0, 0.4318], ["Si", 0.1667, 0.1667, 0.4318], ["Si", 0.3333, 0.5, 0.4318], ["Si", 0.5, 0.8333, 0.4318], ["Si", 0.5, 0.3333, 0.4318], ["Si", 0.6667, 0.6667, 0.4318], ["Si", 0.8333, 0.0, 0.4318], ["Si", 0.6667, 0.1667, 0.4318], ["Si", 0.8333, 0.5, 0.4318], ["Si", 0.0, 0.8333, 0.4318], ["Si", 0.0, 0.3333, 0.4318], ["C", 1.0, 0.5, 0.4182], ["C", 0.1667, 0.8333, 0.4182], ["C", 0.0, 0.0, 0.4182], ["C", 0.1667, 0.3333, 0.4182], ["C", 0.3333, 0.6667, 0.4182], ["C", 0.3333, 0.1667, 0.4182], ["C", 0.5, 0.5, 0.4182], ["C", 0.6667, 0.8333, 0.4182], ["C", 0.5, 1.0, 0.4182], ["C", 0.6667, 0.3333, 0.4182], ["C", 0.8333, 0.6667, 0.4182], ["C", 0.8333, 0.1667, 0.4182], ["Si", 1.0, 0.5, 0.377], ["Si", 0.1667, 0.8333, 0.377], ["Si", 0.0, 0.0, 0.377], ["Si", 0.1667, 0.3333, 0.377], ["Si", 0.3333, 0.6667, 0.377], ["Si", 0.3333, 0.1667, 0.377], ["Si", 0.5, 0.5, 0.377], ["Si", 0.6667, 0.8333, 0.377], ["Si", 0.5, 1.0, 0.377], ["Si", 0.6667, 0.3333, 0.377], ["Si", 0.8333, 0.6667, 0.377], ["Si", 0.8333, 0.1667, 0.377], ["C", 0.1667, 0.6667, 0.3633], ["C", 0.3333, 0.0, 0.3633], ["C", 0.1667, 0.1667, 0.3633], ["C", 0.3333, 0.5, 0.3633], ["C", 0.5, 0.8333, 0.3633], ["C", 0.5, 0.3333, 0.3633], ["C", 0.6667, 0.6667, 0.3633], ["C", 0.8333, 0.0, 0.3633], ["C", 0.6667, 0.1667, 0.3633], ["C", 0.8333, 0.5, 0.3633], ["C", 0.0, 0.8333, 0.3633], ["C", 0.0, 0.3333, 0.3633], ["H", 0.1667, 0.6667, 0.34], ["H", 0.3333, 0.0, 0.34], ["H", 0.1667, 0.1667, 0.34], ["H", 0.3333, 0.5, 0.34], ["H", 0.5, 0.8333, 0.34], ["H", 0.5, 0.3333, 0.34], ["H", 0.6667, 0.6667, 0.34], ["H", 0.8333, 0.0, 0.34], ["H", 0.6667, 0.1667, 0.34], ["H", 0.8333, 0.5, 0.34], ["H", 0.0, 0.8333, 0.34], ["H", 0.0, 0.3333, 0.34], ["Si", 0.0047, 0.5074, 0.9998], ["Si", 0.1629, 0.8345, 0.0], ["Si", 0.9972, 0.9973, 0.0003], ["Si", 0.1711, 0.3406, 0.9977], ["Si", 0.3357, 0.6683, 0.0006], ["Si", 0.3366, 0.1677, 0.9976], ["Si", 0.5042, 0.4969, 0.9994], ["Si", 0.6674, 0.8308, 0.9985], ["Si", 0.5032, 0.0022, 0.9979], ["Si", 0.6709, 0.3341, 0.9988], ["Si", 0.8343, 0.6669, 0.0054], ["Si", 0.8378, 0.1682, 0.9991], ["C", 0.1699, 0.6712, 0.0141], ["C", 0.3343, 0.0008, 0.0124], ["C", 0.1679, 0.1687, 0.0116], ["C", 0.3374, 0.5011, 0.0133], ["C", 0.5032, 0.8356, 0.013], ["C", 0.502, 0.3311, 0.0133], ["C", 0.6665, 0.666, 0.0141], ["C", 0.8323, 0.999, 0.0134], ["C", 0.6697, 0.1671, 0.013], ["C", 0.8351, 0.5004, 0.0142], ["C", 0.9997, 0.8344, 0.0153], ["C", 0.0037, 0.3373, 0.0129], ["Si", 0.1675, 0.6676, 0.0548], ["Si", 0.3341, 0.0005, 0.0539], ["Si", 0.1672, 0.1677, 0.0537], ["Si", 0.3336, 0.4996, 0.0544], ["Si", 0.5008, 0.8344, 0.0542], ["Si", 0.4998, 0.3322, 0.0542], ["Si", 0.6662, 0.6666, 0.0552], ["Si", 0.8327, 0.0, 0.0544], ["Si", 0.6668, 0.1663, 0.0541], ["Si", 0.8333, 0.4994, 0.0553], ["Si", 0.0002, 0.8338, 0.0558], ["Si", 0.001, 0.3339, 0.0541], ["C", 0.1667, 0.5, 0.0683], ["C", 0.3333, 0.8333, 0.0683], ["C", 0.1667, 1.0, 0.0683], ["C", 0.3333, 0.3333, 0.0683], ["C", 0.5, 0.6667, 0.0683], ["C", 0.5, 0.1667, 0.0683], ["C", 0.6667, 0.5, 0.0683], ["C", 0.8333, 0.8333, 0.0683], ["C", 0.6667, 1.0, 0.0683], ["C", 0.8333, 0.3333, 0.0683], ["C", 0.0, 0.6667, 0.0683], ["C", 0.0, 0.1667, 0.0683], ["Si", 0.1667, 0.5, 0.1095], ["Si", 0.3333, 0.8333, 0.1095], ["Si", 0.1667, 1.0, 0.1095], ["Si", 0.3333, 0.3333, 0.1095], ["Si", 0.5, 0.6667, 0.1095], ["Si", 0.5, 0.1667, 0.1095], ["Si", 0.6667, 0.5, 0.1095], ["Si", 0.8333, 0.8333, 0.1095], ["Si", 0.6667, 1.0, 0.1095], ["Si", 0.8333, 0.3333, 0.1095], ["Si", 0.0, 0.6667, 0.1095], ["Si", 0.0, 0.1667, 0.1095], ["C", 0.1667, 0.6667, 0.1233], ["C", 0.3333, 0.0, 0.1233], ["C", 0.1667, 0.1667, 0.1233], ["C", 0.3333, 0.5, 0.1233], ["C", 0.5, 0.8333, 0.1233], ["C", 0.5, 0.3333, 0.1233], ["C", 0.6667, 0.6667, 0.1233], ["C", 0.8333, 0.0, 0.1233], ["C", 0.6667, 0.1667, 0.1233], ["C", 0.8333, 0.5, 0.1233], ["C", 0.0, 0.8333, 0.1233], ["C", 0.0, 0.3333, 0.1233], ["Si", 0.1667, 0.6667, 0.1643], ["Si", 0.3333, 0.0, 0.1643], ["Si", 0.1667, 0.1667, 0.1643], ["Si", 0.3333, 0.5, 0.1643], ["Si", 0.5, 0.8333, 0.1643], ["Si", 0.5, 0.3333, 0.1643], ["Si", 0.6667, 0.6667, 0.1643], ["Si", 0.8333, 0.0, 0.1643], ["Si", 0.6667, 0.1667, 0.1643], ["Si", 0.8333, 0.5, 0.1643], ["Si", 0.0, 0.8333, 0.1643], ["Si", 0.0, 0.3333, 0.1643], ["C", 1.0, 0.5, 0.1779], ["C", 0.1667, 0.8333, 0.1779], ["C", 0.0, 0.0, 0.1779], ["C", 0.1667, 0.3333, 0.1779], ["C", 0.3333, 0.6667, 0.1779], ["C", 0.3333, 0.1667, 0.1779], ["C", 0.5, 0.5, 0.1779], ["C", 0.6667, 0.8333, 0.1779], ["C", 0.5, 1.0, 0.1779], ["C", 0.6667, 0.3333, 0.1779], ["C", 0.8333, 0.6667, 0.1779], ["C", 0.8333, 0.1667, 0.1779], ["Si", 1.0, 0.5, 0.2191], ["Si", 0.1667, 0.8333, 0.2191], ["Si", 0.0, 0.0, 0.2191], ["Si", 0.1667, 0.3333, 0.2191], ["Si", 0.3333, 0.6667, 0.2191], ["Si", 0.3333, 0.1667, 0.2191], ["Si", 0.5, 0.5, 0.2191], ["Si", 0.6667, 0.8333, 0.2191], ["Si", 0.5, 1.0, 0.2191], ["Si", 0.6667, 0.3333, 0.2191], ["Si", 0.8333, 0.6667, 0.2191], ["Si", 0.8333, 0.1667, 0.2191], ["C", 0.1667, 0.6667, 0.2328], ["C", 0.3333, 0.0, 0.2328], ["C", 0.1667, 0.1667, 0.2328], ["C", 0.3333, 0.5, 0.2328], ["C", 0.5, 0.8333, 0.2328], ["C", 0.5, 0.3333, 0.2328], ["C", 0.6667, 0.6667, 0.2328], ["C", 0.8333, 0.0, 0.2328], ["C", 0.6667, 0.1667, 0.2328], ["C", 0.8333, 0.5, 0.2328], ["C", 0.0, 0.8333, 0.2328], ["C", 0.0, 0.3333, 0.2328], ["H", 0.1667, 0.6667, 0.2561], ["H", 0.3333, 0.0, 0.2561], ["H", 0.1667, 0.1667, 0.2561], ["H", 0.3333, 0.5, 0.2561], ["H", 0.5, 0.8333, 0.2561], ["H", 0.5, 0.3333, 0.2561], ["H", 0.6667, 0.6667, 0.2561], ["H", 0.8333, 0.0, 0.2561], ["H", 0.6667, 0.1667, 0.2561], ["H", 0.8333, 0.5, 0.2561], ["H", 0.0, 0.8333, 0.2561], ["H", 0.0, 0.3333, 0.2561], ["La", 0.3283, 0.9971, 0.7337], ["O", 0.8171, 0.6546, 0.6337], ["O", 0.8667, 0.4777, 0.7623], ["Y", 0.9555, 0.0749, 0.8686], ["O", 0.7768, 0.5289, 0.8403], ["O", 0.179, 0.5311, 0.6854], ["Y", 0.9573, 0.6015, 0.8754], ["Y", 0.3815, 0.5602, 0.6639], ["O", 0.7802, 0.604, 0.9019], ["La", 0.1903, 0.1178, 0.6636], ["O", 0.4888, 0.7622, 0.9091], ["O", 0.3146, 0.6419, 0.8412], ["O", 0.5167, 0.4971, 0.9644], ["O", 0.0365, 0.2601, 0.9026], ["O", 0.9291, 0.0593, 0.6837], ["O", 0.9449, 0.7608, 0.6941], ["O", 0.5651, 0.0228, 0.7194], ["O", 0.5062, 0.2416, 0.7544], ["O", 0.5153, 0.2896, 0.8802], ["O", 0.768, 0.9079, 0.7481], ["La", 0.1356, 0.1497, 0.9323], ["O", 0.9587, 0.2987, 0.7175], ["O", 0.374, 0.1967, 0.6312], ["O", 0.3349, 0.6665, 0.9653], ["O", 0.9468, 0.401, 0.8559], ["La", 0.1611, 0.5169, 0.7369], ["Y", 0.9778, 0.3242, 0.6653], ["Y", 0.1718, 0.4554, 0.873], ["O", 0.0751, 0.7516, 0.8386], ["La", 0.6925, 0.9851, 0.9275], ["O", 0.4056, 0.5511, 0.7446], ["Y", 0.4137, 0.5642, 0.935], ["O", 0.5058, 0.0059, 0.9623], ["O", 0.9903, 0.9844, 0.6316], ["La", 0.7378, 0.9913, 0.7977], ["O", 0.1947, 0.1583, 0.7418], ["La", 0.6731, 0.205, 0.8618], ["O", 0.0328, 0.8511, 0.7775], ["La", 0.2697, 0.7934, 0.9318], ["O", 0.0076, 0.5258, 0.9653], ["O", 0.3803, 0.3558, 0.6837], ["La", 0.9909, 0.3709, 0.8075], ["O", 0.3313, 0.6816, 0.6329], ["La", 0.2743, 0.7904, 0.8052], ["O", 0.4279, 0.0032, 0.904], ["La", 0.2556, 0.9538, 0.8675], ["Y", 0.8731, 0.7415, 0.8158], ["O", 0.7266, 0.022, 0.8685], ["O", 0.8502, 0.1683, 0.9637], ["O", 0.2854, 0.7644, 0.7351], ["O", 0.4499, 0.9502, 0.8399], ["La", 0.6437, 0.3744, 0.7958], ["Y", 0.517, 0.8117, 0.8626], ["Y", 0.4263, 0.3685, 0.7291], ["Y", 0.5355, 0.8069, 0.733], ["O", 0.6968, 0.6144, 0.7823], ["O", 0.9267, 0.9666, 0.8237], ["La", 0.1331, 0.7277, 0.6686], ["Y", 0.3213, 0.2693, 0.8532], ["O", 0.6834, 0.3389, 0.9641], ["O", 0.3424, 0.1709, 0.9618], ["O", 0.6372, 0.7226, 0.8392], ["O", 0.2758, 0.0938, 0.8224], ["O", 0.7418, 0.2783, 0.6765], ["O", 0.7344, 0.2332, 0.9114], ["O", 0.6661, 0.8148, 0.9634], ["Y", 0.9459, 0.3609, 0.9333], ["O", 0.83, 0.1666, 0.632], ["O", 0.1796, 0.3558, 0.9617], ["O", 0.6574, 0.461, 0.7113], ["O", 0.5762, 0.7528, 0.6881], ["O", 0.8896, 0.9469, 0.9103], ["O", 0.9977, 0.503, 0.6342], ["Y", 0.9076, 0.7793, 0.9334], ["O", 0.1684, 0.8617, 0.6305], ["Y", 0.614, 0.5352, 0.869], ["O", 0.4832, 0.419, 0.8235], ["La", 0.6306, 0.0079, 0.6656], ["O", 0.3775, 0.4612, 0.8893], ["O", 0.6719, 0.8472, 0.6318], ["Y", 0.8222, 0.8296, 0.6636], ["O", 0.9695, 0.1739, 0.7788], ["O", 0.9859, 0.9767, 0.9654], ["O", 0.4965, 0.01, 0.6308], ["La", 0.6147, 0.3997, 0.6595], ["La", 0.4502, 0.5886, 0.7994], ["O", 0.1989, 0.559, 0.787], ["Y", 0.9629, 0.1034, 0.7303], ["O", 0.5041, 0.8238, 0.7836], ["La", 0.8468, 0.6793, 0.7404], ["O", 0.1099, 0.5612, 0.9055], ["O", 0.5069, 0.5112, 0.6315], ["O", 0.0813, 0.8063, 0.904], ["O", 0.1661, 0.3354, 0.6353], ["O", 0.1351, 0.8326, 0.9653], ["La", 0.7284, 0.2837, 0.7265], ["O", 0.735, 0.2105, 0.8091], ["Y", 0.5307, 0.2097, 0.9303], ["Y", 0.1145, 0.0794, 0.792], ["O", 0.1717, 0.1039, 0.8835], ["O", 0.2718, 0.9816, 0.6887], ["O", 0.1276, 0.281, 0.8382]]}, "structure_after_r2scan": {"lattice_angstrom": [[9.228, 5.328, 0.0], [-9.228, 5.328, 0.0], [0.0, 0.0, 45.974]], "sites_fractional": [["Si", 0.999, 0.4981, 0.5982], ["Si", 0.1653, 0.8392, 0.5957], ["Si", 0.9949, 0.995, 0.5964], ["Si", 0.1654, 0.3328, 0.5991], ["Si", 0.3314, 0.671, 0.5976], ["Si", 0.3403, 0.1701, 0.5963], ["Si", 0.5011, 0.5064, 0.5966], ["Si", 0.6658, 0.8369, 0.5963], ["Si", 0.4945, 0.9994, 0.5956], ["Si", 0.6669, 0.3331, 0.5871], ["Si", 0.8296, 0.6667, 0.5976], ["Si", 0.8332, 0.1655, 0.5967], ["C", 0.1635, 0.6678, 0.5836], ["C", 0.3327, 0.0027, 0.5814], ["C", 0.1674, 0.1665, 0.5845], ["C", 0.3311, 0.5007, 0.584], ["C", 0.4983, 0.8345, 0.5825], ["C", 0.5019, 0.3388, 0.5818], ["C", 0.6664, 0.6694, 0.5827], ["C", 0.8327, 0.0013, 0.5821], ["C", 0.6659, 0.1654, 0.582], ["C", 0.8344, 0.5015, 0.5831], ["C", 0.9955, 0.8305, 0.5821], ["C", 0.0002, 0.3334, 0.5837], ["Si", 0.1662, 0.6665, 0.5422], ["Si", 0.3325, 0.9998, 0.5411], ["Si", 0.1663, 0.1662, 0.5424], ["Si", 0.3326, 0.5004, 0.5423], ["Si", 0.4991, 0.8328, 0.5417], ["Si", 0.4996, 0.3343, 0.5403], ["Si", 0.6668, 0.6679, 0.5417], ["Si", 0.8336, 0.0002, 0.5415], ["Si", 0.6666, 0.1655, 0.5404], ["Si", 0.8346, 0.5013, 0.5408], ["Si", 0.9985, 0.8327, 0.5416], ["Si", 0.001, 0.3334, 0.5422], ["C", 0.1667, 0.5, 0.5277], ["C", 0.3333, 0.8333, 0.5277], ["C", 0.1667, 1.0, 0.5277], ["C", 0.3333, 0.3333, 0.5277], ["C", 0.5, 0.6667, 0.5277], ["C", 0.5, 0.1667, 0.5277], ["C", 0.6667, 0.5, 0.5277], ["C", 0.8333, 0.8333, 0.5277], ["C", 0.6667, 1.0, 0.5277], ["C", 0.8333, 0.3333, 0.5277], ["C", 0.0, 0.6667, 0.5277], ["C", 0.0, 0.1667, 0.5277], ["Si", 0.1667, 0.5, 0.4865], ["Si", 0.3333, 0.8333, 0.4865], ["Si", 0.1667, 1.0, 0.4865], ["Si", 0.3333, 0.3333, 0.4865], ["Si", 0.5, 0.6667, 0.4865], ["Si", 0.5, 0.1667, 0.4865], ["Si", 0.6667, 0.5, 0.4865], ["Si", 0.8333, 0.8333, 0.4865], ["Si", 0.6667, 1.0, 0.4865], ["Si", 0.8333, 0.3333, 0.4865], ["Si", 0.0, 0.6667, 0.4865], ["Si", 0.0, 0.1667, 0.4865], ["C", 0.1667, 0.6667, 0.4728], ["C", 0.3333, 0.0, 0.4728], ["C", 0.1667, 0.1667, 0.4728], ["C", 0.3333, 0.5, 0.4728], ["C", 0.5, 0.8333, 0.4728], ["C", 0.5, 0.3333, 0.4728], ["C", 0.6667, 0.6667, 0.4728], ["C", 0.8333, 0.0, 0.4728], ["C", 0.6667, 0.1667, 0.4728], ["C", 0.8333, 0.5, 0.4728], ["C", 0.0, 0.8333, 0.4728], ["C", 0.0, 0.3333, 0.4728], ["Si", 0.1667, 0.6667, 0.4318], ["Si", 0.3333, 0.0, 0.4318], ["Si", 0.1667, 0.1667, 0.4318], ["Si", 0.3333, 0.5, 0.4318], ["Si", 0.5, 0.8333, 0.4318], ["Si", 0.5, 0.3333, 0.4318], ["Si", 0.6667, 0.6667, 0.4318], ["Si", 0.8333, 0.0, 0.4318], ["Si", 0.6667, 0.1667, 0.4318], ["Si", 0.8333, 0.5, 0.4318], ["Si", 0.0, 0.8333, 0.4318], ["Si", 0.0, 0.3333, 0.4318], ["C", 1.0, 0.5, 0.4182], ["C", 0.1667, 0.8333, 0.4182], ["C", 0.0, 0.0, 0.4182], ["C", 0.1667, 0.3333, 0.4182], ["C", 0.3333, 0.6667, 0.4182], ["C", 0.3333, 0.1667, 0.4182], ["C", 0.5, 0.5, 0.4182], ["C", 0.6667, 0.8333, 0.4182], ["C", 0.5, 1.0, 0.4182], ["C", 0.6667, 0.3333, 0.4182], ["C", 0.8333, 0.6667, 0.4182], ["C", 0.8333, 0.1667, 0.4182], ["Si", 1.0, 0.5, 0.377], ["Si", 0.1667, 0.8333, 0.377], ["Si", 0.0, 0.0, 0.377], ["Si", 0.1667, 0.3333, 0.377], ["Si", 0.3333, 0.6667, 0.377], ["Si", 0.3333, 0.1667, 0.377], ["Si", 0.5, 0.5, 0.377], ["Si", 0.6667, 0.8333, 0.377], ["Si", 0.5, 1.0, 0.377], ["Si", 0.6667, 0.3333, 0.377], ["Si", 0.8333, 0.6667, 0.377], ["Si", 0.8333, 0.1667, 0.377], ["C", 0.1667, 0.6667, 0.3633], ["C", 0.3333, 0.0, 0.3633], ["C", 0.1667, 0.1667, 0.3633], ["C", 0.3333, 0.5, 0.3633], ["C", 0.5, 0.8333, 0.3633], ["C", 0.5, 0.3333, 0.3633], ["C", 0.6667, 0.6667, 0.3633], ["C", 0.8333, 0.0, 0.3633], ["C", 0.6667, 0.1667, 0.3633], ["C", 0.8333, 0.5, 0.3633], ["C", 0.0, 0.8333, 0.3633], ["C", 0.0, 0.3333, 0.3633], ["H", 0.1667, 0.6667, 0.34], ["H", 0.3333, 0.0, 0.34], ["H", 0.1667, 0.1667, 0.34], ["H", 0.3333, 0.5, 0.34], ["H", 0.5, 0.8333, 0.34], ["H", 0.5, 0.3333, 0.34], ["H", 0.6667, 0.6667, 0.34], ["H", 0.8333, 0.0, 0.34], ["H", 0.6667, 0.1667, 0.34], ["H", 0.8333, 0.5, 0.34], ["H", 0.0, 0.8333, 0.34], ["H", 0.0, 0.3333, 0.34], ["Si", 0.0048, 0.5045, 0.9994], ["Si", 0.1652, 0.8329, 0.0009], ["Si", 0.9939, 0.9921, 0.0002], ["Si", 0.1689, 0.3363, 0.9982], ["Si", 0.3349, 0.6659, 0.0004], ["Si", 0.3314, 0.1648, 0.9976], ["Si", 0.5034, 0.4958, 0.9991], ["Si", 0.6679, 0.8304, 0.9991], ["Si", 0.4996, 0.9996, 0.9986], ["Si", 0.6669, 0.329, 0.9978], ["Si", 0.8337, 0.6642, 0.0093], ["Si", 0.8345, 0.1629, 0.9991], ["C", 0.169, 0.6677, 0.0141], ["C", 0.3334, 0.0004, 0.013], ["C", 0.164, 0.1645, 0.0117], ["C", 0.3365, 0.4988, 0.0131], ["C", 0.502, 0.8334, 0.0129], ["C", 0.5004, 0.3293, 0.0125], ["C", 0.6662, 0.6642, 0.0142], ["C", 0.8319, 0.9969, 0.0138], ["C", 0.668, 0.1649, 0.0128], ["C", 0.8331, 0.4965, 0.0134], ["C", 0.9997, 0.8317, 0.0156], ["C", 0.0011, 0.3339, 0.0125], ["Si", 0.1677, 0.6668, 0.0547], ["Si", 0.3341, 0.0005, 0.0541], ["Si", 0.1662, 0.1668, 0.0537], ["Si", 0.3334, 0.499, 0.0542], ["Si", 0.5007, 0.8342, 0.0541], ["Si", 0.4993, 0.3315, 0.0539], ["Si", 0.6656, 0.6663, 0.0557], ["Si", 0.8327, 0.0, 0.0545], ["Si", 0.6663, 0.1659, 0.054], ["Si", 0.8329, 0.4982, 0.0554], ["Si", 0.0005, 0.8338, 0.0563], ["Si", 0.0007, 0.3334, 0.0539], ["C", 0.1667, 0.5, 0.0683], ["C", 0.3333, 0.8333, 0.0683], ["C", 0.1667, 1.0, 0.0683], ["C", 0.3333, 0.3333, 0.0683], ["C", 0.5, 0.6667, 0.0683], ["C", 0.5, 0.1667, 0.0683], ["C", 0.6667, 0.5, 0.0683], ["C", 0.8333, 0.8333, 0.0683], ["C", 0.6667, 1.0, 0.0683], ["C", 0.8333, 0.3333, 0.0683], ["C", 0.0, 0.6667, 0.0683], ["C", 0.0, 0.1667, 0.0683], ["Si", 0.1667, 0.5, 0.1095], ["Si", 0.3333, 0.8333, 0.1095], ["Si", 0.1667, 1.0, 0.1095], ["Si", 0.3333, 0.3333, 0.1095], ["Si", 0.5, 0.6667, 0.1095], ["Si", 0.5, 0.1667, 0.1095], ["Si", 0.6667, 0.5, 0.1095], ["Si", 0.8333, 0.8333, 0.1095], ["Si", 0.6667, 1.0, 0.1095], ["Si", 0.8333, 0.3333, 0.1095], ["Si", 0.0, 0.6667, 0.1095], ["Si", 0.0, 0.1667, 0.1095], ["C", 0.1667, 0.6667, 0.1233], ["C", 0.3333, 0.0, 0.1233], ["C", 0.1667, 0.1667, 0.1233], ["C", 0.3333, 0.5, 0.1233], ["C", 0.5, 0.8333, 0.1233], ["C", 0.5, 0.3333, 0.1233], ["C", 0.6667, 0.6667, 0.1233], ["C", 0.8333, 0.0, 0.1233], ["C", 0.6667, 0.1667, 0.1233], ["C", 0.8333, 0.5, 0.1233], ["C", 0.0, 0.8333, 0.1233], ["C", 0.0, 0.3333, 0.1233], ["Si", 0.1667, 0.6667, 0.1643], ["Si", 0.3333, 0.0, 0.1643], ["Si", 0.1667, 0.1667, 0.1643], ["Si", 0.3333, 0.5, 0.1643], ["Si", 0.5, 0.8333, 0.1643], ["Si", 0.5, 0.3333, 0.1643], ["Si", 0.6667, 0.6667, 0.1643], ["Si", 0.8333, 0.0, 0.1643], ["Si", 0.6667, 0.1667, 0.1643], ["Si", 0.8333, 0.5, 0.1643], ["Si", 0.0, 0.8333, 0.1643], ["Si", 0.0, 0.3333, 0.1643], ["C", 1.0, 0.5, 0.1779], ["C", 0.1667, 0.8333, 0.1779], ["C", 0.0, 0.0, 0.1779], ["C", 0.1667, 0.3333, 0.1779], ["C", 0.3333, 0.6667, 0.1779], ["C", 0.3333, 0.1667, 0.1779], ["C", 0.5, 0.5, 0.1779], ["C", 0.6667, 0.8333, 0.1779], ["C", 0.5, 1.0, 0.1779], ["C", 0.6667, 0.3333, 0.1779], ["C", 0.8333, 0.6667, 0.1779], ["C", 0.8333, 0.1667, 0.1779], ["Si", 1.0, 0.5, 0.2191], ["Si", 0.1667, 0.8333, 0.2191], ["Si", 0.0, 0.0, 0.2191], ["Si", 0.1667, 0.3333, 0.2191], ["Si", 0.3333, 0.6667, 0.2191], ["Si", 0.3333, 0.1667, 0.2191], ["Si", 0.5, 0.5, 0.2191], ["Si", 0.6667, 0.8333, 0.2191], ["Si", 0.5, 1.0, 0.2191], ["Si", 0.6667, 0.3333, 0.2191], ["Si", 0.8333, 0.6667, 0.2191], ["Si", 0.8333, 0.1667, 0.2191], ["C", 0.1667, 0.6667, 0.2328], ["C", 0.3333, 0.0, 0.2328], ["C", 0.1667, 0.1667, 0.2328], ["C", 0.3333, 0.5, 0.2328], ["C", 0.5, 0.8333, 0.2328], ["C", 0.5, 0.3333, 0.2328], ["C", 0.6667, 0.6667, 0.2328], ["C", 0.8333, 0.0, 0.2328], ["C", 0.6667, 0.1667, 0.2328], ["C", 0.8333, 0.5, 0.2328], ["C", 0.0, 0.8333, 0.2328], ["C", 0.0, 0.3333, 0.2328], ["H", 0.1667, 0.6667, 0.2561], ["H", 0.3333, 0.0, 0.2561], ["H", 0.1667, 0.1667, 0.2561], ["H", 0.3333, 0.5, 0.2561], ["H", 0.5, 0.8333, 0.2561], ["H", 0.5, 0.3333, 0.2561], ["H", 0.6667, 0.6667, 0.2561], ["H", 0.8333, 0.0, 0.2561], ["H", 0.6667, 0.1667, 0.2561], ["H", 0.8333, 0.5, 0.2561], ["H", 0.0, 0.8333, 0.2561], ["H", 0.0, 0.3333, 0.2561], ["La", 0.3113, 0.9743, 0.7346], ["O", 0.8196, 0.6526, 0.6332], ["O", 0.8383, 0.4382, 0.7652], ["Y", 0.9144, 0.0524, 0.869], ["O", 0.7282, 0.4992, 0.8418], ["O", 0.163, 0.5241, 0.6854], ["Y", 0.9094, 0.5722, 0.8759], ["Y", 0.3625, 0.5421, 0.6631], ["O", 0.732, 0.5817, 0.9017], ["La", 0.1868, 0.1025, 0.6621], ["O", 0.4608, 0.7245, 0.9089], ["O", 0.2715, 0.6104, 0.8422], ["O", 0.5204, 0.5029, 0.964], ["O", 0.9934, 0.2368, 0.9035], ["O", 0.9198, 0.0528, 0.6832], ["O", 0.9144, 0.7224, 0.6925], ["O", 0.5486, 0.9858, 0.72], ["O", 0.483, 0.2159, 0.7538], ["O", 0.4724, 0.2587, 0.8816], ["O", 0.7744, 0.8559, 0.739], ["La", 0.1029, 0.1367, 0.9323], ["O", 0.9449, 0.2836, 0.7184], ["O", 0.3754, 0.195, 0.6309], ["O", 0.3331, 0.6631, 0.965], ["O", 0.903, 0.3731, 0.8548], ["La", 0.1392, 0.5081, 0.7369], ["Y", 0.9653, 0.3065, 0.6659], ["Y", 0.1259, 0.4258, 0.8724], ["O", 0.0295, 0.7204, 0.84], ["La", 0.6455, 0.9551, 0.9285], ["O", 0.3811, 0.5338, 0.7428], ["Y", 0.3806, 0.5286, 0.9358], ["O", 0.4971, 0.003, 0.9629], ["O", 0.9834, 0.9777, 0.6316], ["La", 0.6843, 0.9646, 0.8053], ["O", 0.1717, 0.1408, 0.7446], ["La", 0.6341, 0.1857, 0.8617], ["O", 0.9931, 0.8226, 0.7821], ["La", 0.2184, 0.7462, 0.932], ["O", 0.0058, 0.5187, 0.9645], ["O", 0.3651, 0.3387, 0.6843], ["La", 0.9463, 0.3379, 0.8057], ["O", 0.3279, 0.676, 0.6328], ["La", 0.214, 0.7544, 0.8036], ["O", 0.3954, 0.9616, 0.9035], ["La", 0.2134, 0.9229, 0.8683], ["Y", 0.8272, 0.7137, 0.8173], ["O", 0.685, 0.9966, 0.8615], ["O", 0.841, 0.1549, 0.9635], ["O", 0.1828, 0.7382, 0.7473], ["O", 0.3987, 0.9134, 0.8367], ["La", 0.6041, 0.3505, 0.7961], ["Y", 0.4663, 0.7846, 0.8634], ["Y", 0.4044, 0.3488, 0.7299], ["Y", 0.5496, 0.7808, 0.7323], ["O", 0.6652, 0.5876, 0.7818], ["O", 0.8839, 0.9363, 0.826], ["La", 0.1006, 0.7051, 0.6663], ["Y", 0.2779, 0.2395, 0.8542], ["O", 0.6779, 0.3278, 0.9626], ["O", 0.3288, 0.1679, 0.9617], ["O", 0.5889, 0.696, 0.8393], ["O", 0.2298, 0.0612, 0.8245], ["O", 0.7268, 0.2639, 0.6775], ["O", 0.6963, 0.2018, 0.9108], ["O", 0.6724, 0.8145, 0.964], ["Y", 0.8997, 0.3391, 0.934], ["O", 0.8226, 0.1606, 0.6318], ["O", 0.179, 0.3492, 0.9621], ["O", 0.636, 0.437, 0.7127], ["O", 0.5618, 0.733, 0.6858], ["O", 0.842, 0.9255, 0.9097], ["O", 0.9865, 0.4898, 0.6338], ["Y", 0.8538, 0.7614, 0.9321], ["O", 0.1669, 0.8616, 0.6305], ["Y", 0.5641, 0.5087, 0.8694], ["O", 0.4378, 0.39, 0.8241], ["La", 0.617, 0.9906, 0.6651], ["O", 0.3266, 0.4214, 0.8903], ["O", 0.6695, 0.8437, 0.6316], ["Y", 0.8116, 0.8196, 0.664], ["O", 0.9103, 0.1276, 0.7789], ["O", 0.9763, 0.9591, 0.9655], ["O", 0.4942, 0.0097, 0.6304], ["La", 0.612, 0.3993, 0.663], ["La", 0.4107, 0.5648, 0.7998], ["O", 0.1658, 0.5215, 0.7875], ["Y", 0.9472, 0.0827, 0.7305], ["O", 0.4862, 0.7987, 0.7802], ["La", 0.8442, 0.6648, 0.7419], ["O", 0.0617, 0.5316, 0.9045], ["O", 0.505, 0.5057, 0.6321], ["O", 0.0325, 0.7756, 0.9052], ["O", 0.1618, 0.3318, 0.6354], ["O", 0.1417, 0.8333, 0.9665], ["La", 0.7083, 0.2572, 0.7282], ["O", 0.6879, 0.1863, 0.8099], ["Y", 0.4978, 0.1794, 0.931], ["Y", 0.0692, 0.0489, 0.7945], ["O", 0.128, 0.0734, 0.8846], ["O", 0.2469, 0.9561, 0.6898], ["O", 0.0833, 0.2476, 0.8385]]}, "definitions": "The barrier for holes is the channel's valence edge less the insulator's, and that for electrons is the insulator's conduction edge less the channel's. By our own rule, the glass's valence edge passes over one filled level for every 20 anions, which in oxides usually puts it 0.2 to 0.7 eV under the highest, and with nitrogen can put it further. Its conduction edge passes over up to as many empty levels that are spread over fewer than ten atoms.", "notes_on_the_results": {"caveats": ["Half or more of this design's stacks partly crystallised, so its mean barriers aren't those of a wholly amorphous insulator."]}, "run_times": ["r²SCAN and HSE06 on the channel's crystal (8 atoms): 8 s on 16 vCPUs (Intel Xeon).", "melt, quench and vibrations of the glass with PET-MAD, 6 runs (95 atoms): 1,310 to 1,797 s each on 4 vCPUs (AMD EPYC).", "r²SCAN relaxation of the glass in the DFT code, 6 runs (95 atoms): 314 to 618 s each on 16 vCPUs (AMD EPYC, Intel Xeon).", "levels of the glass in the DFT code, once with HSE06 and twice with dielectric-dependent PBE0, 6 runs (95 atoms): 247 to 301 s each on 16 vCPUs (AMD EPYC).", "melt and quench of the insulator on the channel with PET-MAD, 10 runs (270 atoms): 1,211 to 9,970 s each on 16 vCPUs (AMD EPYC).", "r²SCAN relaxation of the stack in the DFT code, 10 runs (366 atoms): 231 to 517 s each on 16 vCPUs (AMD EPYC, Intel Xeon)."]}